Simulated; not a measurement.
{"formula": "LiMgVO4", "space_group": "Cmcm", "property": "the electronic and static permittivities, Born charges and optical vibrations at Γ", "method": {"name": "the dielectric response, starting from the crystal as relaxed in HSE06", "program": "our DFT code", "run_in": "HSE06", "as_run": ["Our DFT code calculated the response to a field and the vibrations at Γ by perturbation theory in HSE06, for the relaxed crystal. The force constants come from a coarser k-mesh than usual, and are corrected by the change that r²SCAN shows between the two."], "by_quantity": ["birefringence: HSE06, of the electrons alone, at long wavelengths; in size", "refractive index: HSE06, of the electrons alone, at long wavelengths"], "in_general": "Perturbation theory gives the electronic permittivity and, except in most magnets, the Born charges. Where it can't take the ground state's functional, another stands in. Harmonic vibrations give the ions' part. Against measurements, r²SCAN's electronic permittivity was typically 5% off (HSE06's 2%), at worst 31% high or 66% low, and the top frequency 3%. Across 120 crystals, r²SCAN's static permittivity was typically 4% off below 20, and 21% above. Our DFT code gives the electrons' response and force constants. A repeat uses VASP. Our own scripts take slopes where runs give only forces or Berry phases, impose symmetry and sum rules, find the modes, and apply Gonze and Lee's formulas."}, "notes": ["Our DFT code calculated the response to a field and the vibrations at Γ by perturbation theory in HSE06, for the relaxed crystal. The force constants come from a coarser k-mesh than usual, and are corrected by the change that r²SCAN shows between the two."], "values": {"electronic_permittivity": 3.26, "static_permittivity": 9.3, "refractive_index": 1.805, "birefringence": 0.024, "lowest_optical_vibration_at_Γ_in_cm⁻¹": 118, "highest_vibration_at_Γ_without_the_longitudinal_shift_in_cm⁻¹": 945, "highest_vibration_at_Γ_with_the_longitudinal_shift_in_cm⁻¹": 1014}, "structure": {"cell": {"a": 5.63, "b": 8.567, "c": 6.213}, "sites": [["Li", "4c", 0, 0.3376, 0.25], ["Mg", "4a", 0, 0, 0], ["V", "4c", 0, 0.6456, 0.25], ["O", "8f", 0, 0.2419, 0.5314], ["O", "8g", 0.2436, 0.5212, 0.25]], "relaxed_in": "HSE06", "starting_structure": "a measured one from the Crystallography Open Database"}, "notes_on_the_results": {"notes": ["Electronic permittivity ε∞, with the ions held: 3.22 along a, 3.30 along b and 3.26 along c, with a mean of 3.26. Well below the gap and above the vibrations, the mean gives a refractive index of 1.805, and the birefringence is 0.024.", "Born charges in e, as means over directions: Li +1.10 (principal values +0.87, +1.10 and +1.32), Mg +2.49 (principal values +2.09, +2.56 and +2.83), V +3.54, O1 −1.71 (principal values −3.08, −1.11 and −0.95), O2 −1.85 (principal values −3.18, −1.20 and −1.17).", "Static permittivity, with the ions free and the cell held: 11.9 along a, 8.45 along b and 7.37 along c, with a mean of 9.25. Of the 5.99 that the ions add to the mean, 1.45 comes from the vibration at 198 cm⁻¹ (kinetic energy 57% Li and 37% O), 1.04 from that at 306 cm⁻¹ (68% Mg and 24% O) and 1.02 from that at 321 cm⁻¹ (71% Mg and 20% O). The polar vibrations' mean frequency, weighted by what each adds and taken over inverse squares, is 285 cm⁻¹.", "Optical vibrations at Γ, without the longitudinal shift, run from 118 to 945 cm⁻¹, and number 39. The lowest one's kinetic energy is 46% O, 43% V and 11% Li, and the highest one's 86% O and 12% V. With the field that a long polar wave brings, the highest frequency in any direction is 1014 cm⁻¹, and that vibration's kinetic energy is 75% O and 24% V."]}, "run_times": {"this_calculation": ["Our DFT code, HSE06 DFPT Γ-point phonons with their ground state (14 atoms, 36 k-points): 2.2 min on 16 vCPUs (AMD EPYC).", "Our DFT code, r²SCAN DFPT Γ-point phonons with their ground state, 2 runs (14 atoms): 12 s (60 k-points) and 16 s (36 k-points) on 16 vCPUs (AMD EPYC).", "Our DFT code, HSE06 single point (14 atoms, 16 k-points): 5 s on 16 vCPUs (AMD EPYC).", "Our DFT code, HSE06 DFPT permittivity and Born charges with their ground state (14 atoms, 16 k-points): 87 s on 16 vCPUs (AMD EPYC).", "Together these used 67 vCPU-minutes."]}}